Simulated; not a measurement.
{"formula": "PrNpO4", "space_group": "R-3m", "property": "band gap", "method": {"name": "HSE06, without phonons or spin–orbit coupling", "program": "Our DFT code (and our DFT code for the ground state's spin–orbit coupling)", "known_error": "We have no test on such magnets, and in our tests on four magnetic dioxides of actinides HSE06 missed the measured gap by 0.3 eV on average."}, "notes": ["The least direct gap is taken within one spin.", "Real 4f levels can lie within the gap, and absorb light below it.", "HSE06 with spin–orbit coupling isn't set up here for magnets.", "Spin–orbit coupling, which is left out, splits a partly filled f shell, and may change this gap markedly.", "Coordinates of k are in the reciprocal axes of the conventional cell.", "The remaining notes are on the crystal's structure and ground state.", "Pr is calculated as trivalent, with its 4f electrons held in the core, so their moment and levels are left out. Its PAW file is pslibrary's, regenerated with an added f projector that was set by agreement with VASP.", "Pr's filled 4f level can really lie above the anions' bands, and narrow the gap greatly. Pr₂O₃'s measured optical gap is 3.9 eV (quoted by Boust et al., arXiv:2110.00400), while in our test HSE06 gave 5.3 with Pr's 4f shell frozen.", "A partly filled 5f shell has several states in r²SCAN, and a calculation can end in one that is up to 0.1 eV per atom above the lowest, with another gap and another ranking of the magnetic orders.", "The ground state's moments on neptunium are the spins alone, without the orbital moments that spin–orbit coupling brings. The real moments on neptunium, and their order, may be quite different, or they may vanish.", "r²SCAN puts the filled 5f levels of neptunium too high and the empty ones too low, so the real gap may be much wider than r²SCAN's, as it was by 1.5 to 2 eV in our tests of three dioxides.", "r²SCAN can choose the wrong magnetic order, or give one to a crystal that really has none."], "caution": "The crystal's structure or ground state is in some doubt; see the notes after the results.", "values": {"band_gap_eV": 2.34, "gap_type": "indirect", "valence_top_at": "Γ", "conduction_bottom_at": "zone-boundary point k = (0, 0, 1.5)", "least_direct_gap_eV": 2.48, "least_direct_gap_at": "zone-boundary point k = (0, 0, 1.5)", "band_gap_with_spin_orbit_eV": null}, "structure": {"cell": {"a": 3.927, "c": 18.448}, "sites": [["Pr", "3a", 0, 0, 0], ["Np", "3b", 0, 0, 0.5], ["O", "6c", 0, 0, 0.1352], ["O", "6c", 0, 0, 0.3852]], "relaxed_in": "r²SCAN", "starting_structure": "a calculated one from the Open Quantum Materials Database"}, "ground_state": {"method": "r²SCAN", "program": "Our DFT code, and our DFT code for spin–orbit coupling", "energy_above_hull_meV_per_atom": 0, "band_gap_eV": 0.53, "band_gap_with_spin_orbit_eV": 0.41, "magnetic_order_without_4f_moments": "ferromagnetic", "kind_of_order_is_decided_in_this_method": false}, "notes_on_the_results": {"notes": ["Both edges belong to the majority spin.", "The remaining notes are on the crystal's structure and ground state.", "The gap depends on the magnetic order: on the k-points of the final runs in r²SCAN, an order with opposed spins at +6.2 meV per Np has a gap about 0.5 eV wider than the given order's.", "A distortion to a lower symmetry strains the crystal by up to 1.5% and shifts atoms by up to 0.02 Å, which is averaged out in the structure that is given.", "The earlier builds can't add it with PAW files that hold 4f electrons in the core. The runs started from the ground state's moments, but not from its filling of the f orbitals, and may have ended in another. The two runs' gaps are 0.50 eV with the coupling and 0.62 eV without it, and the gap that is given adds that change to the ground state's own. The run with the coupling was started afresh, and also from the state without it. They ended up to 13.1 meV per atom apart, and the lowest is given, though there may be lower states. The spins' common axis was held where it started, and another may be lower in energy."]}, "run_times": {"this_property": ["Our DFT code, HSE06 single point with band energies, 2 runs (6 atoms, 98 k-points, bands at 6 k-points, spin-polarised): 2.5 to 21 min each on 16 vCPUs (Intel Xeon).", "Our DFT code, PBEsol+U single point, 2 runs (6 atoms, 30 k-points, spin-polarised): 13 to 15 s each on 4 vCPUs (Intel Xeon).", "Our DFT code, PBEsol+U search for the lowest filling of the orbitals (6 atoms, 30 k-points, spin-polarised, light settings): 66 s on 4 vCPUs (Intel Xeon).", "Together these used 6.4 vCPU-hours."]}}